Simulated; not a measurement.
{"formula": "MnAs", "space_group": "P6_3/mmc", "property": "phonon-limited electrical resistivity", "method": {"name": "An attempt at harmonic phonons and their coupling to each spin's electrons by linear response in PBEsol, without spin–orbit coupling", "program": "dft", "known_error": "It leaves out magnons and disorder of the spins, and in our tests it gave 0.24 to 0.79 times the measured resistivities of seven magnets that are ordered at 300 K, and Fe's current a polarisation of 21%, against 77% measured in a film (arXiv:2412.20531)."}, "notes": ["It's in PBEsol since we don't run r²SCAN's linear response on magnets.", "The remaining notes are on the crystal's structure and ground state.", "r²SCAN can give a metal moments that are too large, or that the real one lacks, and can choose the wrong order.", "r²SCAN's large moments on Mn made several metals' volumes over 5% too large in our tests."], "structure": {"cell": {"a": 3.748, "c": 5.707}, "sites": [["Mn", "2a", 0, 0, 0], ["As", "2c", "1/3", "2/3", 0.25]], "relaxed_in": "r²SCAN", "starting_structure": "a measured one from the Crystallography Open Database"}, "values": {"resistivity_300K_microohm_cm": null}, "measured": ["The measured Curie temperature is 318.5 K, on heating through a first-order transition, by magnetometry, on a single crystal (Zhigadlo, arXiv:1711.02548, 2017)."], "ground_state": {"method": "r²SCAN", "program": "dft", "energy_above_hull_meV_per_atom": 0, "magnetic_order": "ferromagnetic"}, "notes_on_the_results": {"notes": ["No value is given. In PBEsol it has an imaginary harmonic phonon, of 7.9i meV at q = (0.5, 0, 0) in the reciprocal axes of the cell that is given. In this magnetic order the crystal may distort, or be held by its atoms' own motion, or the functional may be wrong. In that phonon, Mn has 59% of the atoms' mean square displacement and As 41%. That displacement is 58% in the plane of a and b and 42% along c. Of the mean square motion between Mn and its nearest neighbours (Mn and As), 1% is along the bonds and the rest across them. The run stops at the first phonon past about 2.5i meV, so any that it hadn't reached may be more strongly imaginary. For the linear response, the crystal was first relaxed again in PBEsol, where its volume is 15.0% smaller. The moments within its atoms' spheres are 36% below the ground state's, and its net moment is 2.44 μB per formula unit, against the ground state's 3.66."]}, "run_times": {"this_property": ["PBEsol single point (4 atoms, 144 k-points, spin-polarised): 4 s on 4 vCPUs (Intel Xeon 6975P-C).", "PBEsol relaxation, 2 runs (4 atoms, spin-polarised): 13 s (700 k-points, 6 steps) and 19 s (847 k-points, 4 steps) on 4 vCPUs (Intel Xeon).", "PBEsol relaxation (4 atoms, 4,693 k-points, spin-polarised, 5 steps): 24 s on 16 vCPUs (Intel Xeon).", "PBEsol DFPT electron–phonon coupling with its ground state and Boltzmann resistivity, stopped early after an imaginary phonon (4 atoms, 384 k-points, 48-point q-mesh, spin-polarised): 2.2 min on 60 vCPUs (Intel Xeon).", "Together these used 2.4 vCPU-hours."]}}